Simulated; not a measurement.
{"film": "amorphous In–Ga oxide (In:Ga = 1:1)", "defect": "an oxygen vacancy", "method": "Plane-wave PAW DFT in VASP 6.6.1, with the potentials In_d, Ga_d_GW, Zn, O and H, at 450 eV, in a periodic amorphous cell of about 72 metal atoms, made self-consistent at the one k-point (¼, ¼, ¼). Each run begins with a rough one in PBEsol, which in a charged cell gives a BRMIX warning, as it starts from neutral atoms. Every run is a single point at a structure that r²SCAN relaxed in our DFT code, in a cell that a learned potential had quenched. A defect's structure is a minimum from a search about one site. It needn't be the lowest there, nor its charge the stable one. The cell has one defect for about 100 O, and a uniform background cancels any charge. Its O are matched to the perfect film's by the least movement, which also names any vacant site, and a distance from the defect is from the nearest of that site and its H. The O K edge is the absorption of X-rays by one O's 1s electron, in the dipole approximation, as the mean of three polarisations. The cell is made self-consistent, without spin, with a whole 1s electron or half of one taken from that O and from the cell, in the meta-GGA r²SCAN or LAK. With that density held, the empty levels are found at four special k-points. A line's energy is its level, plus the cost in total energy of the whole hole in the same functional, plus one constant for each method, which puts crystalline ZnO's highest peak at 537.6 eV, the median of seven published spectra, which span 1.1 eV. Lines are Gaussians, 1 eV wide at half height, and there are no vibrations or excitations of a second electron. Everything is for 528 to 548 eV. The edge is where the cross-section first reaches 0.25 Mb, the mean energy is weighted by it, and a peak is a maximum that stands out by 3% of the highest. An initial-state shift is the depth of r²SCAN's 1s level with no hole, less the mean in the perfect cell. For that, the levels of the half of the atoms that lie furthest from the defect are aligned with the perfect cell's. The O is the hydroxyl's, or at a vacancy the one within 4 Å whose level the vacancy changes most, up or down. It's compared with the O at the same site of the perfect film. A film's spectrum would be the mean over all its O. The initial-state shifts aren't corrected for the charged defect's periodic images or background. In, Ga and Zn count as bonded to O within 2.65, 2.35 and 2.5 Å, and to H within 2.45, 2.2 and 2.25, and H to O within 1.3.", "film's_making": "The film is modelled by 8 cubic, periodic and stoichiometric cells of 180 atoms, with no surface and no hydrogen of their own. A learned potential cooled each from a melt, at 10 K/ps from 1,900 to 700 K, at no pressure. r²SCAN relaxed the cells to zero pressure, though a cube keeps a shear stress of about 1 GPa, and aged them: it put a vacancy (neutral, and +2) or a proton at each O, or a hydride beside each metal atom, relaxed, undid that and relaxed again, and kept any form that was over 0.04 eV lower with no O–O or metal–metal bond. A wider search can still find lower ones. A sputtered or ALD film isn't made so, and its structure may differ.", "known_errors": "At three sites in r²SCAN with a whole hole, a 3×3×3 mesh in place of the four k-points changed the cross-section by 1% on average, and moved the edge and peaks by at most 0.1 eV, though a faint peak can come or go. No larger cell was tried, and no second code has repeated a spectrum.", "lab_check": "Six measured peaks of crystalline β-Ga₂O₃, In₂O₃ and Mg(OH)₂ were compared with our nearest ones. On the scale that we had fixed beforehand, from the highest peaks of ZnO and MgO, r²SCAN's with a whole hole were 1.0 eV off on average, or 30% of the peaks' spacing, which misses our bar of 15%. That matched different peaks of MgO, so after seeing the spectra we set the scale here on ZnO alone. On it the miss is 0.5 eV (15%) with a whole hole in either functional, which is no fresh test. Half a hole does as well on the oxides, but gives no separate first peak in the hydroxide. The heights weren't checked, and we found no measured spectrum of a film like these or of a defect.", "series": "O K edges: oxygen vacancies in amorphous In–Ga oxide (In:Ga = 1:1)", "cell": {"name": "cell 1, site 124, from a later search", "atoms_with_no_defect": "In36 Ga36 O108", "side_Å": 13.14, "film's_density_g/cm³": 6.02}, "charge": "+2", "metals_about_the_vacant_site_in_the_perfect_film": "In2Ga", "atoms_within_4_Å_of_the_defect_or_described_below,_by_their_numbers_in_this_cell,_xyz_in_Å": "the vacant site: 0.00 0.00 0.00; O 97: 1.28 -0.87 1.17; O 81: 0.68 1.43 -1.29; In 29: 2.08 0.26 -0.36; In 17: -0.02 -0.42 2.65; O 127: -1.13 1.28 2.29; Ga 36: -0.91 2.38 -1.62; Ga 51: -2.01 -0.88 -2.11; O 153: -1.98 0.95 -2.25; Ga 48: -1.37 -2.80 0.47; O 94: 0.21 -3.18 -0.32; Ga 59: 1.76 -2.64 0.54; O 131: -2.53 -1.88 -0.63; O 165: -1.26 -2.07 2.20; O 146: -0.39 -1.42 -2.95; O 108: 2.80 -1.69 -0.77; O 147: -1.68 3.13 -0.11; Ga 70: -1.10 3.00 1.61; O 164: -3.47 0.13 0.88; O 174: 2.44 1.82 2.44; O 145: 3.22 1.38 -1.86; Ga 49: 1.85 2.54 -2.42", "about_this_form": ["A wider search in r²SCAN has since found a lower form at this site and charge.", "The perfect film here is a lower form of the cell, to which the search for this defect led.", "The film doesn't go back once this defect is undone, so its changes include a lasting rearrangement."], "O": "atom 174", "is": "the most changed O within 4 Å", "neighbours_(and_how_many_O_each_metal_has)": "Ga at 1.85 Å (4 O), Ga at 1.88 Å (5 O), In at 2.21 Å (5 O)", "from_the_defect_Å": 3.9, "in_the_perfect_film": "Ga at 1.89 Å (4 O), Ga at 1.91 Å (4 O), In at 2.40 Å (5 O)", "moved_from_there_Å": 0.45, "initial-state_shift_in_r²SCAN_eV": -0.15, "of_which_the_change_from_the_perfect_film_eV": -0.53, "absorption_in_the_perfect_film": {"cross-section_in_Mb_at_every_0.5_eV_from_528_eV": {"r²SCAN, whole hole": "0.00 0.00 0.00 0.00 0.00 0.00 0.01 0.04 0.17 0.47 0.79 1.00 1.02 0.94 0.94 0.81 0.71 0.76 0.81 0.72 0.69 0.77 0.83 0.82 0.71 0.56 0.43 0.39 0.37 0.32 0.29 0.27 0.26 0.27 0.31 0.34 0.35 0.35 0.37 0.40 0.39", "r²SCAN, half a hole": "0.00 0.00 0.00 0.00 0.00 0.01 0.03 0.10 0.26 0.47 0.67 0.80 0.93 1.03 0.99 0.86 0.85 0.96 0.92 0.79 0.82 0.92 1.02 1.04 0.96 0.78 0.65 0.58 0.52 0.45 0.38 0.32 0.30 0.33 0.36 0.37 0.36 0.39 0.44 0.45 0.44", "LAK, whole hole": "0.00 0.00 0.00 0.00 0.00 0.00 0.01 0.05 0.19 0.50 0.80 0.99 0.97 0.88 0.91 0.81 0.71 0.73 0.75 0.67 0.65 0.72 0.79 0.80 0.70 0.55 0.43 0.39 0.36 0.32 0.29 0.27 0.25 0.26 0.31 0.34 0.34 0.34 0.36 0.39 0.39"}, "peaks_in_eV_(and_Mb)": {"r²SCAN, whole hole": "533.8 (1.04), 536.9 (0.81), 539.2 (0.84)", "r²SCAN, half a hole": "534.6 (1.04), 536.6 (0.97), 539.3 (1.04)", "LAK, whole hole": "533.7 (1.01), 536.9 (0.75), 539.3 (0.81)"}, "edge_eV": {"r²SCAN, whole hole": 532.16, "r²SCAN, half a hole": 531.98, "LAK, whole hole": 532.11}, "mean_energy_eV": {"r²SCAN, whole hole": 538.46, "r²SCAN, half a hole": 538.73, "LAK, whole hole": 538.46}}, "absorption_with_the_defect": {"cross-section_in_Mb_at_every_0.5_eV_from_528_eV": {"r²SCAN, whole hole": "0.00 0.00 0.00 0.00 0.00 0.00 0.02 0.06 0.16 0.34 0.55 0.75 0.91 1.04 1.03 0.81 0.65 0.60 0.60 0.75 0.89 0.93 0.87 0.88 0.84 0.67 0.52 0.47 0.42 0.37 0.36 0.36 0.37 0.36 0.32 0.30 0.30 0.33 0.34 0.34 0.35", "r²SCAN, half a hole": "0.00 0.00 0.00 0.00 0.00 0.02 0.05 0.11 0.21 0.33 0.46 0.56 0.74 1.04 1.08 0.85 0.72 0.66 0.67 0.77 0.92 1.01 1.08 1.21 1.17 0.91 0.74 0.65 0.58 0.52 0.48 0.47 0.45 0.41 0.37 0.37 0.39 0.40 0.39 0.39 0.39", "LAK, whole hole": "0.00 0.00 0.00 0.00 0.00 0.00 0.02 0.07 0.17 0.35 0.56 0.76 0.90 1.01 1.00 0.78 0.61 0.57 0.59 0.71 0.83 0.88 0.84 0.84 0.82 0.67 0.51 0.46 0.42 0.38 0.36 0.36 0.36 0.35 0.32 0.29 0.29 0.32 0.33 0.33 0.34"}, "peaks_in_eV_(and_Mb)": {"r²SCAN, whole hole": "534.7 (1.07), 538.3 (0.93)", "r²SCAN, half a hole": "534.8 (1.12), 539.7 (1.23)", "LAK, whole hole": "534.7 (1.04), 538.4 (0.88)"}, "edge_eV": {"r²SCAN, whole hole": 532.27, "r²SCAN, half a hole": 532.19, "LAK, whole hole": 532.23}, "mean_energy_eV": {"r²SCAN, whole hole": 538.74, "r²SCAN, half a hole": 539.14, "LAK, whole hole": 538.73}}, "change_from_the_perfect_film_eV": {"edge": {"r²SCAN, whole hole": 0.12, "r²SCAN, half a hole": 0.22, "LAK, whole hole": 0.12}, "mean energy": {"r²SCAN, whole hole": 0.28, "r²SCAN, half a hole": 0.4, "LAK, whole hole": 0.27}}, "run_times": ["r²SCAN ground state, with core levels and field gradients, in VASP, 2 runs (179 to 180 atoms): 774 to 843 s each on 16 vCPUs (AMD EPYC).", "r²SCAN single point with a core hole, and its absorption at that density, in VASP, 2 runs (179 to 180 atoms): 1,572 to 2,726 s each on 16 vCPUs (AMD EPYC, Intel Xeon).", "r²SCAN single point with half a core hole, and its absorption at that density, in VASP, 2 runs (179 to 180 atoms): 2,322 to 4,847 s each on 16 vCPUs (AMD EPYC).", "LAK single point with a core hole, and its absorption at that density, in VASP, 2 runs (179 to 180 atoms): 2,456 to 2,529 s each on 16 vCPUs (AMD EPYC).", "LAK ground state, with core levels and field gradients, in VASP, 2 runs (179 to 180 atoms): 756 to 882 s each on 16 vCPUs (AMD EPYC)."]}